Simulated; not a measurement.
{"formula": "CaCu3Ir4O12", "space_group": "Im-3", "property": "magnetic ground state among collinear orders", "method": {"name": "r²SCAN", "program": "The DFT code, and the DFT code for spin–orbit coupling, in r²SCAN's locally collinear form", "known_error": "On oxides and halides that come out as metals without a U in our tests, it told rightly whether a magnet has a net moment or is an antiferromagnet in 25 of 44, and gave moments to 32 of 38 that have no magnetic order. Its competing phases and elements may have used one too. Put on one zero, their energies agreed within 0.13 meV per atom in nine of ten, but about one magnetic run in fifty ended in another state."}, "notes": ["The moments are spins alone, and a site's is that within a sphere whose radius is about 0.4 of its atom's shortest bond. That holds only a third to three quarters of a 4d or 5d ion's spin.", "The values with spin–orbit coupling rest on a further run, with no atom moved and the spins started along c. All the others leave it out.", "r²SCAN binds monovalent Cu in oxides too weakly against divalent Cu and the metal, by about 0.1 eV for each Cu atom in our test against measurement. So it makes Cu₂O unstable against CuO and Cu, though the real one is stable.", "Without a U, r²SCAN can turn an insulating oxide or halide with moments into a metal.", "The magnetic orders were compared without spin–orbit coupling, which is strong on Ir, and can change which is lowest.", "r²SCAN can give a metal moments that are too large, or that the real one lacks, and can choose the wrong order."], "caution": "Some of these results are doubtful; see the notes after them.", "structure": {"cell": {"a": 7.458}, "sites": [["Ca", "2a", 0, 0, 0], ["Cu", "6b", 0, 0.5, 0.5], ["Ir", "8c", 0.25, 0.25, 0.25], ["O", "24g", 0, 0.1701, 0.3072]], "relaxed_in": "r²SCAN", "starting_structure": "a calculated one from the Materials Project"}, "values": {"magnetic_order": "ferrimagnetic", "kind_of_order_is_decided_in_this_method": false, "net_moment_μB_per_formula_unit": 0.92, "magnetisation_T": 0.052, "site_moments_μB": {"Cu": -0.42, "Ir": 0.31, "O": 0.04}, "spin_polarisation_at_fermi_level_percent": -74, "with_spin_orbit": {"sizes_of_spin_moments_μB": {"Cu": 0.51, "Ir": 0.18}, "net_spin_moment_μB_per_formula_unit": 0.6}, "without_it_on_the_same_k_points": {"sizes_of_spin_moments_μB": {"Cu": 0.43, "Ir": 0.31}, "net_spin_moment_μB_per_formula_unit": 0.86}, "list_of_orders": [{"order": "the ground state's order (spins opposed in all of the Cu–Ir pairs at 3.23 Å, none of the Cu–Cu pairs at 3.73 Å and none of the Ir–Ir pairs at 3.73 Å)", "energy_meV_per_magnetic_atom": -1.7}, {"order": "spins opposed in 2/3 of the Cu–Ir pairs at 3.23 Å, 2/3 of the Cu–Cu pairs at 3.73 Å and none of the Ir–Ir pairs at 3.73 Å", "energy_meV_per_magnetic_atom": -0.5}, {"order": "parallel spins", "energy_meV_per_magnetic_atom": 0}]}, "measured": ["Measurements find no magnetic order, down to 0.04 K, by muon spin relaxation, on a powder (Ming et al., arXiv:2605.07602, 2026)."], "ground_state": {"method": "r²SCAN", "program": "The DFT code, and the DFT code for spin–orbit coupling, in r²SCAN's locally collinear form", "energy_above_hull_meV_per_atom": 61}, "notes_on_the_results": {"notes": ["By their coarse meshes of k-points, the list's energies can be several meV off.", "The polarisation is averaged over about 0.1 eV, and is negative since it favours the minority spin.", "The magnetic order is undecided, since the lowest states are too close to rank with confidence. One of them has opposed spins and no net moment, and the values are for another. Spins are opposed in all of the Cu–Ir pairs at 3.23 Å and in none of the Cu–Cu pairs at 3.73 Å.", "This is the lowest state found from 15 collinear starts. The list's distances and energies, per Cu or Ir atom, are from rougher runs with fewer k-points, on the structure relaxed from parallel spins. With the two compared states relaxed and with the full k-points, this state lies 2.4 meV per Cu or Ir atom below parallel spins. The list leaves out further states, from +0.1 up.", "It isn't a half-metal: the majority spin has a gap of 0.48 eV, but the Fermi level lies 0.09 eV below it.", "Spin–orbit coupling takes the ground state's density of states at the Fermi level from 0.34 to 0.48 per eV per atom.", "With spin–orbit coupling, Ir's spin density can point many ways within each atom, and r²SCAN has no unique form for that. The run with it takes the locally collinear form, which follows the spin's direction at each point. The gap and Ir's spin can depend strongly on that choice, and on the code. The projected form, which is the DFT code's default and takes only the spin along one axis, tends to give narrower gaps, and the multicollinear form wider ones. None is known to be the most accurate.", "The integral of the spin density's size, whatever its direction, is 3.60 μB per formula unit with the coupling and 4.19 without it."]}}